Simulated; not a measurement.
{"step": "Ti(N(CH3)2)Cl* → TiCl* + N(CH3)2*", "face": "TiN(100)", "about": "Part of a network of reactions for the thermal atomic layer deposition of TiN on itself. The slab was cut from the crystal at rev-vdW-DF2's lattice (a = 4.230 Å), and is 6.4 Å thick, with its lowest 50% of atoms held and N and Ti outermost. In rev-vdW-DF2 it had the lowest surface energy of 6 endings with the film's own formula, of 6 low-index faces that aren't polar, each in its smallest cell. In rev-vdW-DF2's tests of this slab with Cl, CO and an adatom, a finer k-mesh than the energies' moved an energy of adsorption by up to 0.03 eV (1.4%), a wider cell (where the site was the same) by 0.010 eV (0.5%), and more held layers by 0.12 eV (6.2%), where the percentages are of those energies' mean size. Its low work function can bring the program's warning of density in the vacuum, but 7.5 Å more vacuum moved the energies of NH₃, NH₂ and Br by under 0.001 eV (0.1% of their binding). Vibrations are taken on a rigid slab, so by the reduced mass the stretch of a bond to one of its N, other than H's, can be a quarter or more too low.", "method": "Plane-wave PAW DFT in our DFT code. rev-vdW-DF2 made the structures and vibrations, from starts that learned potentials proposed, and r²SCAN+rVV10, optB88-vdW and RPBE are single points on those structures. optB88-vdW is close kin to rev-vdW-DF2, so their agreement shows little, and RPBE has no dispersion, so it binds large fragments too weakly. A star marks what is adsorbed. Each fragment is alone in its cell on a clean face, where a film that grows is crowded and rough. Energies are electronic, with no zero-point energy unless they say so. The slab is Ti48N48, with its lowest 48 atoms held, in a cell of 1.07 nm² by 22.5 Å, with a dipole correction. Its k-mesh is 2×2 shifted for structures and 3×3 for energies, which are extrapolated from a Gaussian smearing of 0.2 eV. Each energy had a search for lower electronic states. rev-vdW-DF2's also tested for a magnet, and the other methods have spin only where it found one. Wavenumbers are with the slab held still, so by the reduced mass the stretch of a bond to one of its atoms is too low, by up to about half where that atom is much the lighter. Reactants and products are each at their lowest found, and apart, from runs that aren't among those timed here. Atoms count as bonded within 1.22 times the sum of their covalent radii plus 0.1 Å, and hollows of different stacking aren't told apart.", "search": "The learned potential PET-MAD began 18 scans and 40 guesses with the bonds half made, and refined the lowest, which it also tried at 24 other places. Another learned potential climbed from 32 copies of the lowest tops. DFT tried 4 of the lowest paths, and a lower one may exist. Moves between sites and conformers are taken to be faster than the step. One calculator jumped between all these structures, which is the likely cause of any warning on its trajectory's energy.", "known_errors": ["Against 15 barriers of small molecules on Ru, Rh, Ir and NiAl, derived from measurements (three are those of functionals that match molecular beams, one of them RPBE), the mean absolute error was 0.41 eV (46% of the mean size) in rev-vdW-DF2, 0.50 (55%) in r²SCAN+rVV10, 0.35 (39%) in optB88-vdW and 0.16 (18%) in RPBE. On average rev-vdW-DF2 put the 7 from the gas 0.56 eV (77%) too low, the 5 splittings on the surface 0.29 eV (31%) too low and the 3 recombinations 0.28 eV (22%) too high. In rev-vdW-DF2, 29 differences between them of over 0.2 eV (0.87 on average) were 58% off, and 86% had the right sign. So rev-vdW-DF2 missed our pass mark (0.2 eV and 25%, with differences under 50% off and 85% right in sign). RPBE met it. Trends between faces are barely tested. No measured case had a halogen, a precursor or a large ligand, or was on Mo or a silicide.", "In all 26 whole reactions that were checked against tabulated enthalpies (of metal halides, carbonyls and RuO₄), all four methods put the way from the gaseous precursor to the film too far uphill, by a mean 1.6 to 1.9 eV a molecule (47% to 57% of the mean size). Their spread doesn't show this error, and how it's shared among the steps is unknown.", "A random 162 steps were searched again on PET-MAD alone, about three times as hard and from another seed. In rev-vdW-DF2 its top was over 0.1 eV lower (about 14% of a typical barrier) in 24, and that much higher in 11. Only 10 of the lower ones were converged saddles that lead to the products, and those were at most 0.5 eV lower.", "As a test of the program alone, VASP made r²SCAN+rVV10 single points on the same structures for 1099 steps of smaller fragments without spin. Its barriers differed from our DFT code's by a mean 0.004 eV (0.6% of their mean size), and by at most 0.03."], "outcome": "The top is a saddle that was converged on DFT's forces, with a negative curvature along its mode. DFT relaxations from its two sides gave the structures before and after it. Those could stop at 0.05 eV/Å, so either may be a shelf and no true minimum.", "top_above_the_reactants_eV": {"rev-vdW-DF2": 1.83, "r²SCAN+rVV10": 1.8, "optB88-vdW": 1.8, "RPBE": 1.67, "range": "0.16 eV, 9% of their mean size (0.03 eV without RPBE)"}, "reaction_energy_eV": {"rev-vdW-DF2": 1.74, "r²SCAN+rVV10": 1.64, "optB88-vdW": 1.7, "RPBE": 1.48, "range": "0.26 eV, 16% of their mean size (0.10 eV without RPBE)", "signs": "agree"}, "rates": {"about": "By transition-state theory, at kT/h over the highest in free energy of the top and the two sides, with no tunnelling, diffusion or count of equivalent paths. Where two fragments meet, a constant is per site, and is to be multiplied by both coverages. The adsorbate's atoms vibrate harmonically on a rigid slab, with imaginary modes and those under 50 cm⁻¹ raised to that, which understates the entropy of what is loosely bound.", "°C": [200, 300, 400], "forward": {"rev-vdW-DF2_zero_point_change_to_the_top_eV": -0.07, "rev-vdW-DF2_prefactor_over_the_top_at_300_°C_per_s": "1.3e+13", "log10_rate_constant_per_s": {"rev-vdW-DF2": [-5.7, -2.4, -0.1], "r²SCAN+rVV10": [-5.4, -2.1, 0.2], "optB88-vdW": [-5.4, -2.1, 0.2], "RPBE": [-4.1, -1.0, 1.1], "range": [1.6, 1.4, 1.2], "range_without_RPBE": [0.3, 0.3, 0.3]}}, "backward": {"rev-vdW-DF2_zero_point_change_to_the_top_eV": -0.02, "rev-vdW-DF2_prefactor_over_the_top_at_300_°C_per_s": "1.5e+12", "log10_rate_constant_per_s": {"rev-vdW-DF2": [11.4, 11.6, 11.7], "r²SCAN+rVV10": [10.8, 11.0, 11.2], "optB88-vdW": [11.3, 11.5, 11.6], "RPBE": [10.3, 10.7, 10.9], "range": [1.1, 0.9, 0.8], "range_without_RPBE": [0.6, 0.6, 0.5]}}}, "in_rev-vdW-DF2": {"apart": {"Ti(N(CH3)2)Cl*": "Ti to 1 N and 4 Ti; N to 1 Ti; Cl to 1 Ti", "TiCl*": "Ti to 1 N and 4 Ti; Cl to 1 Ti", "N(CH3)2*": "N to 1 Ti"}, "along_the_path": {"before": {"eV_against_the_top_on_the_structures_mesh": -0.28, "parting_Ti1–C2_Å": 2.55, "bonded": "Ti to 2 N and 2 Ti; N to 1 Ti"}, "top": {"eV_against_the_top_on_the_structures_mesh": 0.0, "parting_Ti1–C2_Å": 3.43, "bonded": "Ti to 1 N and 4 Ti; N to 1 Ti; Cl to 1 Ti"}, "after": {"eV_against_the_top_on_the_structures_mesh": -0.05, "parting_Ti1–C2_Å": 4.04, "bonded": "Ti to 1 N and 4 Ti; N to 1 Ti; Cl to 1 Ti"}}, "at_the_top": {"bonds_to_the_slab_Å": {"Ti1–N(s)": [1.87], "Ti1–Ti(s)": [2.74, 2.91, 3.0, 3.17], "N6–Ti(s)": [2.0], "Cl11–Ti(s)": [2.67]}, "own_bonds_Å": {"C2–N6": 1.43, "N6–C7": 1.45, "Ti1–Cl11": 2.32}, "bader_charge_e": -0.3, "bader_charges_e": {"Ti1": 0.96, "C2": 0.34, "N6": -1.08, "C7": 0.36, "Cl11": -0.71}, "work_function_eV": {"clean": 3.17, "with_it": 3.44}, "d_band_centre_of_the_bonded_atoms_when_clean_eV": 0.79, "moment_of_the_cell_μB": 0.94, "largest_move_of_a_slab_atom_Å": 0.3, "wavenumbers_cm-1": "33i 58 73 78 94 115 135 154 215 240 272 283 297 344 514 928 1040 1052 1085 1153 1188 1351 1389 1401 1408 1415 1429 2531 2817 2853 2886 2907 2928", "structure_Å": "Ti1 0.00 0.00 1.85; C2 0.34 3.26 2.86; H3 -0.65 3.01 2.43; H4 0.19 3.50 3.93; H5 0.95 2.30 2.84; N6 0.96 4.33 2.14; C7 1.90 5.09 2.94; H8 2.12 6.06 2.46; H9 1.48 5.31 3.94; H10 2.87 4.57 3.09; Cl11 0.10 -2.19 2.62; Ti(s) -2.43 -0.58 -0.10; Ti(s) -0.75 1.99 -0.13; Ti(s) 1.91 0.25 -0.10; Ti(s) 0.15 -2.31 -0.05; N(s) -0.27 -0.15 0.00; Ti(s) 0.97 4.40 0.14"}}, "run_times": ["a search for a fragment's poses with the learned potential PET-MAD (107 atoms): 647 s on 16 vCPUs (AMD EPYC).", "a search for a step's saddles with the learned potential PET-MAD (107 atoms): 2,498 s on 16 vCPUs (AMD EPYC).", "rev-vdW-DF2 search for a saddle and its ends in our DFT code, with the learned potential PET-MAD choosing the steps, 2 runs (107 atoms): 1,500 to 3,261 s each on 16 vCPUs (Intel Xeon).", "rev-vdW-DF2 relaxation of a slab in our DFT code (96 atoms): 72 s on 16 vCPUs (Intel Xeon).", "rev-vdW-DF2 single point on a slab in our DFT code, with a search for lower electronic states, 2 runs (96 atoms): 50 to 317 s each on 16 vCPUs (AMD EPYC, Intel Xeon).", "r²SCAN+rVV10 single point on a slab in our DFT code, with a search for lower electronic states (96 atoms): 131 s on 16 vCPUs (AMD EPYC).", "optB88-vdW single point on a slab in our DFT code, with a search for lower electronic states (96 atoms): 105 s on 16 vCPUs (Intel Xeon).", "RPBE single point on a slab in our DFT code, with a search for lower electronic states (96 atoms): 47 s on 16 vCPUs (Intel Xeon).", "searches for saddles and their ends with a learned potential, and not DFT (107 atoms): 31 s on one shared H100.", "rev-vdW-DF2 single point on a slab in our DFT code, with a search for lower electronic states (107 atoms): 389 s on 32 vCPUs (Intel Xeon).", "r²SCAN+rVV10 single point on a slab in our DFT code, with a search for lower electronic states (107 atoms): 536 s on 32 vCPUs (Intel Xeon).", "optB88-vdW single point on a slab in our DFT code, with a search for lower electronic states (107 atoms): 369 s on 32 vCPUs (Intel Xeon).", "RPBE single point on a slab in our DFT code, with a search for lower electronic states (107 atoms): 237 s on 32 vCPUs (AMD EPYC).", "rev-vdW-DF2 force constants of an adsorbate by finite differences in our DFT code, 2 runs (107 atoms): 651 to 1,102 s each on 16 vCPUs (AMD EPYC, Intel Xeon)."]}